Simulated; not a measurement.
{"formula": "Ba3Zn2Si4", "space_group": "C2/m", "property": "electric field gradients and quadrupole couplings", "method": {"name": "r²SCAN", "program": "dft", "known_error": "In our tests on 74 crystals, 83 quadrupole couplings of various elements lay typically 10% from the measured ones, and within 25% four times in five, though small ones can be far off."}, "notes": ["The gradients are for atoms at rest. Vzz is the tensor's principal value of largest size. A coupling is the size of eQVzz/h, for the isotope's tabulated quadrupole moment Q (Stone, IAEA, INDC(NDS)-0833, 2021). A site's number counts its element's sites in the structure's order."], "caution": "Some of these results are doubtful; see the notes after them.", "values": {"sites": {"Ba1": {"Vzz_1e21_V_per_m2": -3.92, "asymmetry": 0.26, "isotope": "137Ba", "quadrupole_coupling_size_MHz": 22.4, "highest_NQR_line_MHz": 11.3}, "Ba2": {"Vzz_1e21_V_per_m2": -4.64, "asymmetry": 0.02, "isotope": "137Ba", "quadrupole_coupling_size_MHz": 26.5, "highest_NQR_line_MHz": 13.2}, "Zn": {"Vzz_1e21_V_per_m2": 8.84, "asymmetry": 0.23, "Vzz_axis": "at 90° to its shortest bond (to Si)", "isotope": "67Zn", "quadrupole_coupling_size_MHz": 26.1, "highest_NQR_line_MHz": 7.75}, "Si1": {"Vzz_1e21_V_per_m2": 2.09, "asymmetry": 0.01}, "Si2": {"Vzz_1e21_V_per_m2": 3.59, "asymmetry": 0.72}}}, "structure": {"cell": {"a": 12.451, "b": 4.256, "c": 8.908, "beta": 91.23}, "sites": [["Ba", "2a", 0, 0, 0], ["Ba", "4i", 0.338, 0, 0.3292], ["Zn", "4i", 0.388, 0, 0.7156], ["Si", "4i", 0.0575, 0, 0.3915], ["Si", "4i", 0.2809, 0, 0.943]], "relaxed_in": "r²SCAN", "starting_structure": "a calculated one from the Alexandria database"}, "ground_state": {"method": "r²SCAN", "program": "dft", "energy_above_hull_meV_per_atom": 0, "magnetic_order": "none"}, "notes_on_the_results": {"notes": ["At Ba1, Ba2, Si1 and Si2, a coarser mesh of k-points may change the gradient by up to a quarter, or by 0.04 × 10²¹ V/m² where it is small."]}, "run_times": {"this_property": ["r²SCAN single point with electric field gradients, 2 runs (9 atoms): 15 s (750 k-points) and 27 s (1,764 k-points) on 16 vCPUs (AMD EPYC)."]}}